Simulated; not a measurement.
{"formula": "Pd3Pb", "space_group": "Pm-3m", "property": "relaxed structure and ground state", "method": {"name": "PBE", "program": "VASP 6.6.1", "in_general": "The crystal is relaxed with density functional theory in VASP, a plane-wave PAW code, using PBE, a GGA functional, with spin. DFT starts from a learned potential's guess (PET-MAD or PET-OMat) where that lies near the starting structure, and from the starting structure too where the guess goes far. A few collinear magnetic orders are tried wherever a moment survives, and the relaxation keeps the starting symmetry unless such an order lowers it. All this is at 0 K, for perfectly ordered crystals, without zero-point energy, spin–orbit coupling, a Hubbard U or long-range dispersion forces. VASP gives the energies, forces and stresses, and our own optimiser moves the atoms and the cell, with the stress corrected for the finite cutoff."}, "values": {"volume_Å3_per_atom": 17.38, "density_g_per_cm3": 12.57, "formation_energy_eV_per_atom": -0.279, "band_gap_eV": 0.0, "magnetic_order": "none"}, "structure": {"cell": {"a": 4.112}, "sites": [["Pd", "3c", 0, 0.5, 0.5], ["Pb", "1a", 0, 0, 0]], "relaxed_in": "PBE", "starting_structure": "a measured one from the Crystallography Open Database", "before_relaxation": {"space_group": "Pm-3m", "cell": {"a": 4.014}, "sites": [["Pd", "3c", 0, 0.5, 0.5], ["Pb", "1a", 0, 0, 0]]}}, "measured": ["Measured at an unlisted temperature: a = 4.014 Å (Zeitschrift für Metallkunde 37, 137, 1946; COD 1538795). Cells that old were often given in kX units, and so may be 0.2% too short. The relaxed volume is 7.5% larger."], "notes_on_the_results": {"notes": ["Relaxed Pd₃Pb: space group Pm-3m, 4 atoms in the primitive cell, 17.38 Å³ per atom, 12.57 g/cm³", "Neighbours: Pd has 8 Pd at 2.91 Å and 4 Pb at 2.91 Å [cuboctahedron]. Pb has 12 Pd at 2.91 Å [cuboctahedron].", "Formation energy: −0.279 eV per atom, from fcc Pd (space group Fm-3m, ferromagnetic in PBE, unlike the real metal) and fcc Pb (space group Fm-3m).", "Magnetism: no moments. No lower state came from starting with parallel spins.", "Band gap (PBE): none, as the valence and conduction bands overlap, by at least 0.51 eV. The density of states at the Fermi level, averaged over about 0.1 eV, is 0.20 per eV per atom."]}, "run_times": {"this_calculation": ["VASP, PBE single point, 3 runs (4 atoms, light settings): from 11 s (500 k-points) to 23 s (500 k-points, spin-polarised) on 16 vCPUs (Intel Xeon), summing to 52 s.", "The learned potential PET-OMat, finite-difference Hessian to precondition DFT's relaxation, 2 runs (4 atoms): 7 to 8 s each on 4 vCPUs (AMD EPYC).", "VASP, PBE relaxation, 2 runs (4 atoms, 2 steps): 36 s (1,458 k-points) and 55 s (250 k-points) on 16 vCPUs.", "VASP, PBE single point with band energies (4 atoms, 686 k-points, bands at 295 k-points): 45 s on 16 vCPUs (Intel Xeon).", "Together these used 51 vCPU-minutes."]}}